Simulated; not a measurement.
{"formula": "K6MnF12", "space_group": "R-3", "property": "magnetic ordering temperature, exchange couplings and magnons", "method": {"name": "r²SCAN linear response, with a classical Monte Carlo", "program": "The DFT code and UppASD 6.0.2", "known_error": "For each of ten metals of 3d elements in our tests, it gave too high an ordering temperature, by a factor of up to two, and for SrFeO₃ by four."}, "notes": ["The spins are turned slightly, with all the electrons free to relax, and the energy is mapped on E = −Σ J e·e over pairs of unit vectors, so a positive J favours parallel spins.", "The response is on a k-mesh of 275 points, with 202 empty bands and a smearing of 0.1 eV.", "The response leaves out the U with which the crystal was relaxed.", "An element's sites are numbered as they come in the structure.", "The remaining notes are on the crystal's structure and ground state.", "r²SCAN+U can choose the wrong magnetic order, or give one to a crystal that really has none."], "caution": "Some of these results are doubtful; see the notes after them.", "values": {"curie_temperature_K": null}, "structure": {"cell": {"a": 10.819, "c": 10.351}, "sites": [["K", "18f", 0.0692, 0.479, 0.322], ["Mn", "3a", 0, 0, 0], ["F", "18f", 0.042, 0.1549, 0.9007], ["F", "18f", 0.075, 0.255, 0.4018]], "relaxed_in": "r²SCAN+U (U = 1.7 eV on Mn)", "starting_structure": "a calculated one from the Alexandria database"}, "ground_state": {"method": "r²SCAN+U", "program": "dft", "energy_above_hull_meV_per_atom": 68, "magnetic_order": "ferromagnetic"}, "notes_on_the_results": {"notes": ["An oxide or a halide without a gap is often a false metal, whose couplings can be far from the real crystal's.", "In this calculation it is a metal. Its spins are Mn 4.99 μB, with what they induce around them. The moment on F2 (0.34 μB) counts as induced, and not as a spin.", "No coupling reaches 0.01 meV, so its spins are as good as free, and there are no values.", "The remaining notes are on the crystal's structure and ground state.", "The ground state's Fermi level lies less than 0.1 eV above a gap of about 1.1 eV, with 1 electron between them for every 19 atoms, and about 0.1 eV below a gap of about 2.2 eV, with 2 holes between them for every 19 atoms.", "The crystal comes out as a metal with its U, which suits insulators: a U favours moments, and an order of charges or orbitals that would open a gap can be missed."]}, "run_times": {"this_property": ["r²SCAN single point (19 atoms, 54 k-points, spin-polarised, light settings): 30 s on 16 vCPUs (Intel Xeon).", "r²SCAN single point with exchange couplings (19 atoms, 275 k-points, spin-polarised): 5.6 min on 16 vCPUs (AMD EPYC).", "Together these used 97 vCPU-minutes."]}}